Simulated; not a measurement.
{"formula": "CsNaPaBr6", "space_group": "P-31c", "property": "electric field gradients and quadrupole couplings", "method": {"name": "r²SCAN+rVV10", "program": "dft", "known_error": "In our tests on 74 crystals, none a known magnet or with a U, 83 quadrupole couplings lay typically 10% from the measured ones, but small ones can be far off, and in four salts with nearly degenerate d orbitals Fe's Mössbauer splittings were mostly 1.6 to 3 times too large."}, "notes": ["The gradients are for atoms at rest. Vzz is the tensor's principal value of largest size. A coupling is the size of eQVzz/h, for the isotope's tabulated quadrupole moment Q (Stone, IAEA, INDC(NDS)-0833, 2021).", "Spin–orbit coupling is left out, which can move the gradients at and beside Pa. In our tests it moved some heavy elements' by next to nothing, and Bi's in Bi₂Se₃ by over half.", "The gradients are those of the magnetic state, whose order, uneven filling of the orbitals or slight distortion can give a site a gradient or an asymmetry that the structure's symmetry forbids. Where it makes a site's atoms differ, the largest is given. An NQR line leaves out the hyperfine field of that order, which would split it.", "The remaining notes are on the crystal's structure and ground state.", "Few compounds of Pa have been made, so a missing competing phase is likelier than usual.", "A partly filled 5f shell has several states in r²SCAN, and a calculation can end in one that is up to 0.1 eV per atom above the lowest, with another gap and another ranking of the magnetic orders.", "r²SCAN puts the filled 5f levels of protactinium too high and the empty ones too low, so the real gap may be much wider than r²SCAN's, as it was by 1.5 to 2 eV in our tests of three dioxides.", "With spin–orbit coupling a gap in r²SCAN+rVV10 is usually too narrow, so it needn't be nearer the real one than the gap without.", "r²SCAN+rVV10 can choose the wrong magnetic order, or give one to a crystal that really has none."], "caution": "The crystal's structure or ground state is in some doubt; see the notes after the results.", "values": {"sites": {"Cs": {"Vzz_1e21_V_per_m2": -2.98, "asymmetry": 0.0, "isotope": "133Cs", "quadrupole_coupling_size_MHz": 0.247, "highest_NQR_line_MHz": 0.053}, "Na": {"Vzz_1e21_V_per_m2": 0.038, "asymmetry": 0.0, "isotope": "23Na", "quadrupole_coupling_size_MHz": 0.096, "highest_NQR_line_MHz": 0.048}, "Pa": {"Vzz_1e21_V_per_m2": null}, "Br": {"Vzz_1e21_V_per_m2": 7.47, "asymmetry": 0.41, "Vzz_axis": "towards a neighbouring Pa", "isotope": "79Br", "quadrupole_coupling_size_MHz": 55.7, "highest_NQR_line_MHz": 28.6}}}, "structure": {"cell": {"a": 7.423, "c": 15.668}, "sites": [["Cs", "2b", 0, 0, 0], ["Na", "2c", "1/3", "2/3", 0.25], ["Pa", "2d", "2/3", "1/3", 0.25], ["Br", "12i", 0.0125, 0.3745, 0.6456]], "relaxed_in": "r²SCAN+rVV10", "starting_structure": "a calculated one from the Alexandria database"}, "ground_state": {"method": "r²SCAN+rVV10", "program": "dft", "energy_above_hull_meV_per_atom": 48, "magnetic_order": "ferromagnetic", "kind_of_order_is_decided_in_this_method": false}, "notes_on_the_results": {"notes": ["In 10²¹ V/m², Vzz comes out as −2.34 (asymmetry 0.00) at Pa. That isn't given as a value, since the f shell may be partly filled, and this calculation can't be relied on for which of its orbitals are filled.", "By Löwdin's projections, Br's p orbital along the axis of Vzz holds 1.71 electrons, and the two across it 1.83 each on average. These counts move charge from anions to cations, so they compare only between sites with like neighbours, and to about 0.03 electron. In our tests an imbalance of under 0.2 electron followed the gradient poorly.", "The remaining notes are on the crystal's structure and ground state.", "The ground state's moments on protactinium are the spins alone, without the orbital moments that spin–orbit coupling brings. The real moments on protactinium, and their order, may be quite different, or they may vanish.", "The magnetic order is undecided, since the lowest states are too close to rank with confidence. The spins lie 7.4 Å or more apart and hardly couple, so they would be paramagnetic at all but the lowest temperatures."]}, "run_times": {"this_property": ["r²SCAN+rVV10 single point with electric field gradients (18 atoms, 75 k-points, spin-polarised): 26 s on 16 vCPUs (Intel Xeon).", "r²SCAN+rVV10 single point (18 atoms, 75 k-points, spin-polarised): 38 s on 16 vCPUs (Intel Xeon).", "Together these used 17 vCPU-minutes."]}}